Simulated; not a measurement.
{"step": "SiH3Cl* → SiH3* + Cl*", "covered_by": "Ni*, 9 in the cell, or 7.8 a nm²", "face": "NiSi(111)", "about": "Part of a network of reactions for the thermal atomic layer deposition of NiSi on itself. The slab was cut from the crystal at rev-vdW-DF2's lattice (a = 5.156, b = 3.364, c = 5.600 Å), and is 8.2 Å thick, with its lowest 57% of atoms held and Ni and Si outermost. In rev-vdW-DF2 it had the lowest surface energy, by only 1 to 3%, of 39 endings of 9 low-index faces that aren't polar, each in its smallest cell, at chemical potentials midway between those of the film's equilibria with its two neighbouring solids. In rev-vdW-DF2's tests of this slab with Cl, CO and an adatom, a finer k-mesh than the energies' moved an energy of adsorption by up to 0.01 eV (0.8%), a wider cell (where the site was the same) by 0.009 eV (0.7%), and more held layers by 0.03 eV (2.3%), where the percentages are of those energies' mean size.", "method": "Plane-wave PAW DFT in our DFT code. rev-vdW-DF2 made the structures and vibrations, from starts that learned potentials proposed, and r²SCAN+rVV10, optB88-vdW and RPBE are single points on those structures. optB88-vdW is close kin to rev-vdW-DF2, so their agreement shows little. RPBE has no dispersion, so it binds large fragments too weakly, to the slab and to each other. A star marks what is adsorbed. Energies are electronic, with no zero-point energy unless they say so. PET-MAD ran with D3 dispersion. The slab is Ni42Si48, with its lowest 51 atoms held, in a cell of 1.16 nm² by 25 Å, with a dipole correction. Its k-mesh is 2×2 shifted for structures and 3×3 shifted for energies, which are extrapolated from a Gaussian smearing of 0.2 eV. Each energy had a search for lower electronic states. rev-vdW-DF2's also tested for a magnet, and the other methods have spin only where it found one. But r²SCAN+rVV10, which favours magnets, was tried with spin on this layer in any case. In a bond or a structure the slab's atoms are marked (s) and the layer's (l), and z is from the slab's highest atom under the layer alone. Atoms count as bonded within 1.22 times the sum of their covalent radii plus 0.1 Å, and hollows of different stacking aren't told apart. Wavenumbers are with the slab held still, so by the reduced mass the stretch of a bond to one of its atoms is too low, by up to about half where that atom is much the lighter. The layer is held still too, so the stretch of a heavy atom's bond to one of its light atoms can be several times too low. The layer serves as the surface. Its atoms stay near their places in the lowest arrangement found in which all touch the slab, and none of the slab's moves by over about 1.8 Å. Each energy is taken against that layer alone. Whatever the equation names is added to the whole layer. Whether such a layer would form, or last at a process's temperature, isn't tested here. Each reactant and product is at its lowest found, in a cell of its own with the whole layer.", "the_layer_alone_in_rev-vdW-DF2": {"copies_by_their_bonds": {"Ni to 1 Ni and 3 Si": 6, "Ni to 2 Ni and 3 Si": 3}, "contacts_of_bonding_length_between_copies": {"Ni–Ni": 9}}, "search": "The learned potential PET-MAD began 36 scans and 80 guesses with the bonds half made, and refined the lowest. DFT tried 1 of its lowest paths, and a lower one may exist. Moves between sites are taken to be faster than the step.", "known_errors": ["Against 15 barriers of small molecules on Ru, Rh, Ir and NiAl, derived from measurements (three are those of functionals that match molecular beams, one of them RPBE), the mean absolute error was 0.41 eV (46% of the mean size) in rev-vdW-DF2, 0.50 (55%) in r²SCAN+rVV10, 0.35 (39%) in optB88-vdW and 0.16 (18%) in RPBE. On average rev-vdW-DF2 put the 7 from the gas 0.56 eV (77%) too low, the 5 splittings on the surface 0.29 eV (31%) too low and the 3 recombinations 0.28 eV (22%) too high. In rev-vdW-DF2, 29 differences between them of over 0.2 eV (0.87 on average) were 58% off, and 86% had the right sign. So rev-vdW-DF2 missed our pass mark (0.2 eV and 25%, with differences under 50% off and 85% right in sign). RPBE met it. Trends between faces are barely tested. No measured case had a halogen, a precursor or a large ligand, or was on Mo or a silicide.", "That check is of clean faces. Among spectators only two values were checked, water's binding among O on Ru and CO's barrier to burning among O on Rh (with 0.44 of a layer, against the measured 0.5), and the mean absolute error was 0.18 eV (20% of the mean size) in rev-vdW-DF2, 0.33 (37%) in r²SCAN+rVV10, 0.18 (21%) in optB88-vdW and 0.27 (30%) in RPBE. These are too few for a pass.", "A lower arrangement may exist. A fragment that is no step's reactant has seldom had such a start.", "Of 161 random states and tops on covered faces, a search twice as long from another seed found one lower by over 0.1 eV for 29 (18%), by 1.12 eV at most, and only a higher one for 25. It found one for 1 of the 2 that had none.", "In 14 random cases with no spin in the narrower cells, VASP's r²SCAN+rVV10 gave the saddles' heights over their two ends within 0.008 eV of this program's on average (1.0% of their mean size), and 0.04 eV at worst."], "outcome": "On the lowest proposed path DFT couldn't converge this step's saddle, so the barrier is only an estimate, which may be too high or too low. The top is no stationary point: DFT relaxed it with its reacting coordinates held where PET-MAD's path was highest, and with springs on any other bond within the adsorbate that was about to part. ", "reaction_energy_eV": {"covered": {"rev-vdW-DF2": -1.03, "r²SCAN+rVV10": -1.05, "optB88-vdW": -1.14, "RPBE": -1.21, "range": "0.18 eV, 16% of their mean size (0.11 eV without RPBE)", "signs": "agree"}, "clean": {"rev-vdW-DF2": -1.33, "r²SCAN+rVV10": -1.53, "optB88-vdW": -1.3, "RPBE": -1.27}}, "in_rev-vdW-DF2": {"apart": {"SiH3Cl*": "Si to 2 Ni; H to 2 Ni; H to 1 Ni; Cl to 1 Ni", "Cl*": "Cl to 2 Ni", "SiH3*": "Si to 2 Ni; H to 1 Ni"}, "at_the_top": {"bonds_to_the_slab_Å": {"Si1–Ni(l)": [2.22, 2.62], "Si1–Si(s)": [2.62], "H2–Ni(l)": [1.67], "Cl5–Ni(l)": [2.2, 2.34]}, "own_bonds_Å": {"Si1–H2": 1.63, "Si1–H3": 1.49, "Si1–H4": 1.5}, "bader_charge_e": -0.42, "bader_charges_e": {"Si1": 1.88, "H2": -0.52, "H3": -0.61, "H4": -0.64, "Cl5": -0.53}, "work_function_eV": {"the_layer_alone": 4.85, "with_it": 5.02}, "wavenumbers_cm-1": "65i 69 133 154 263 292 303 475 560 672 916 1143 1563 2057 2166", "structure_Å": "Si1 0.00 0.00 2.44; H2 -0.48 -1.55 2.46; H3 -0.53 0.62 3.69; H4 1.50 -0.08 2.56; Cl5 -2.26 2.53 2.51; Si(s) 0.34 0.21 -0.14; Ni(l) -1.03 -1.24 0.92; Ni(l) -1.58 1.19 0.72; Ni(l) -1.45 3.71 0.84"}}, "notes": ["SiH3Cl* is bound differently on the clean face (no bond to the slab), so the two faces' values are of unlike states.", "The two faces' tops are bound in unlike ways, so their difference includes a change of path.", "Where a top lies below the reactants or the products, the barrier is only the rise to the higher of those."], "doubts": ["Some of these results are doubtful; see the notes after them."], "notes_on_the_results": {"doubts": ["In rev-vdW-DF2 1 of 3 starts of SiH3Cl* didn't stay as they were. The lowest of those became SiH2Cl* + H*, 0.63 eV below the given state, which may be short-lived.", "On PET-MAD 39 of 40 starts of SiH3Cl* broke up, so it may split as it lands. Its state is only the lowest that stayed whole.", "In rev-vdW-DF2 1 of 5 starts of SiH3* didn't stay as they were. The lowest of those became SiH2* + H*, 0.07 eV below the given state, which may be short-lived."]}, "run_times": ["a search for a fragment's layers with the learned potential PET-MAD (117 atoms): 2,787 s on 16 vCPUs (AMD EPYC).", "anneals by molecular dynamics, and relaxations with a learned potential, and not DFT (99 atoms): 106 s on one shared H100.", "relaxations with a learned potential, and not DFT (99 atoms): 1 s on one shared H100.", "rev-vdW-DF2 relaxation of a slab in our DFT code, 5 runs (99 atoms): 80 to 168 s each on 16 vCPUs (AMD EPYC, Intel Xeon).", "rev-vdW-DF2 single point on a slab in our DFT code, with a search for lower electronic states, 3 runs (99 to 104 atoms): 52 to 430 s each on 16 vCPUs (AMD EPYC, Intel Xeon).", "a search for a fragment's poses with the learned potential PET-MAD (104 atoms): 375 s on 16 vCPUs (AMD EPYC).", "a search for a step's saddles with the learned potential PET-MAD (104 atoms): 4,217 s on 16 vCPUs (Intel Xeon).", "rev-vdW-DF2 search for a saddle and its ends in our DFT code, with the learned potential PET-MAD choosing the steps (104 atoms): 963 s on 16 vCPUs (Intel Xeon).", "r²SCAN+rVV10 single point on a slab in our DFT code, with a search for lower electronic states, 3 runs (99 to 104 atoms): 136 to 349 s each on 16 vCPUs (AMD EPYC).", "optB88-vdW single point on a slab in our DFT code, with a search for lower electronic states, 2 runs (99 to 104 atoms): 61 to 126 s each on 16 vCPUs (AMD EPYC, Intel Xeon).", "RPBE single point on a slab in our DFT code, with a search for lower electronic states, 2 runs (99 to 104 atoms): 71 to 91 s each on 16 vCPUs (AMD EPYC, Intel Xeon).", "r²SCAN+rVV10 single point on a slab in our DFT code, with a search for lower electronic states (104 atoms): 283 s on 32 vCPUs (AMD EPYC).", "rev-vdW-DF2 force constants of an adsorbate by finite differences in our DFT code (104 atoms): 1,083 s on 16 vCPUs (Intel Xeon)."]}